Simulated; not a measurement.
{"formula": "MgCdSe2", "space_group": "R3m", "property": "Seebeck coefficient against doping and temperature", "of": {"carriers": "holes"}, "method": {"name": "Boltzmann equation at a constant relaxation time, on HSE06's bands with spin–orbit coupling, as our own script fitted them to its levels and r²SCAN's", "program": "The DFT code and BoltzTraP2 26.3.1", "known_error": "In our only tests with gaps over 1 eV in r²SCAN, on three oxides and TiCoSb, whose gaps reach 2.2 eV, it fell short of all 14 measured coefficients, typically by a third."}, "notes": ["BoltzTraP2 interpolated the bands from 117 k-points that symmetry leaves distinct, and misses further points near the edges by about 1 meV.", "Each mass is that of one parabolic band with as many holes and the same conductivity or Seebeck coefficient.", "The values without an axis are for grains of all orientations side by side.", "While one sign of carrier conducts, the coefficient depends on how the relaxation time changes with energy, and not on its length. The second set of values has scattering in proportion to the density of states, which in doped crystals missed measurements by more, nearly always falling short, and sometimes had the wrong sign.", "Doping only moves the Fermi level in the static crystal's bands, which is crude at 10²¹ per cm³. Phonon drag and polarons are left out, and whether the crystal can be so doped or so heated isn't calculated.", "The remaining notes are on the crystal's structure and ground state.", "The gap in r²SCAN+rVV10 is typically 20 to 30% too narrow, by our tests."], "caution": "Some of these results are doubtful; see the notes after them.", "structure": {"cell": {"a": 4.256, "c": 20.802}, "sites": [["Mg", "3a", 0, 0, 0], ["Cd", "3a", 0, 0, 0.4979], ["Se", "3a", 0, 0, 0.3709], ["Se", "3a", 0, 0, 0.8768]], "relaxed_in": "r²SCAN+rVV10", "starting_structure": "a calculated one from the Alexandria database"}, "values": {"net_doping_per_cm3": [1e+18, 1e+19, 1e+20, 1e+21], "seebeck_coefficient_microvolt_per_K": {"300 K": [467, 277, 132, 44], "600 K": [600, 404, 223, 89], "900 K": [674, 477, 286, 130]}, "seebeck_coefficient_with_scattering_by_density_of_states_microvolt_per_K": {"300 K": [377, 188, 53, 19], "600 K": [500, 304, 133, 41], "900 K": [576, 379, 194, 67]}, "seebeck_coefficient_by_axis_microvolt_per_K": {"a": {"300 K": [465, 275, 130, 43], "600 K": [597, 401, 220, 86], "900 K": [670, 472, 282, 125]}, "c": {"300 K": [498, 307, 157, 55], "600 K": [636, 440, 255, 111], "900 K": [716, 518, 326, 166]}}, "conductivity_over_relaxation_time_1e18_per_ohm_m_s": {"300 K": [0.042, 0.4, 3.3, 23], "600 K": [0.031, 0.31, 2.9, 22], "900 K": [0.027, 0.26, 2.6, 22]}, "conductivity_over_relaxation_time_by_axis_1e18_per_ohm_m_s": {"a": {"300 K": [0.059, 0.57, 4.5, 30], "600 K": [0.043, 0.43, 3.9, 30], "900 K": [0.036, 0.36, 3.4, 28]}, "c": {"300 K": [0.0077, 0.076, 0.73, 7.5], "600 K": [0.0075, 0.075, 0.75, 7.6], "900 K": [0.0076, 0.076, 0.77, 8.0]}}, "fermi_level_below_the_valence_band_top_eV": {"300 K": [-0.07, -0.01, 0.07, 0.26], "600 K": [-0.22, -0.1, 0.03, 0.24], "900 K": [-0.4, -0.22, -0.03, 0.22]}, "conductivity_mass_in_electron_masses": {"300 K": [0.67, 0.7, 0.87, 1.2], "600 K": [0.9, 0.91, 0.98, 1.3], "900 K": [1.1, 1.1, 1.1, 1.3]}, "seebeck_mass_in_electron_masses": {"300 K": [0.82, 0.85, 1.1, 1.5], "600 K": [1.1, 1.2, 1.3, 1.6], "900 K": [1.4, 1.4, 1.4, 1.7]}, "highest_power_factor_over_relaxation_time_1e10_W_per_m_K2_s": {"300 K": 6.4, "600 K": 18, "900 K": 36}, "doping_at_that_power_factor_per_cm3": {"300 K": 3e+20, "600 K": 5e+20, "900 K": 1e+21}, "seebeck_coefficient_at_that_power_factor_microvolt_per_K": {"300 K": 94, "600 K": 126, "900 K": 130}, "with_a_coefficient_of_at_least_100_microvolt_per_K": {"highest_power_factor_over_relaxation_time_1e10_W_per_m_K2_s": {"300 K": 6.3}, "doping_at_that_power_factor_per_cm3": {"300 K": 2e+20}, "seebeck_coefficient_at_that_power_factor_microvolt_per_K": {"300 K": 100}}, "gap_of_these_bands_eV": 2.18}, "ground_state": {"method": "r²SCAN+rVV10", "program": "dft", "energy_above_hull_meV_per_atom": 15, "magnetic_order": "none"}, "notes_on_the_results": {"notes": ["The bands are r²SCAN's, corrected by a fit to HSE06's own levels at 56 k-points. Near the edges the fit misses a point that is left out of it by about 1 meV, on average.", "The bands have a gap of 2.18 eV, against a gap of 1.78 eV in r²SCAN with spin–orbit coupling.", "Within 0.3 eV of their top, the valence bands have maxima at Γ (one valley) and at Γ (one valley, 0.11 eV lower).", "The highest power factor is sought among the dopings of 10¹⁷ to 10²¹ per cm³ that give the coefficient the carriers' own sign, and leave the Fermi level within 0.5 eV of the gap. At 900 K it is still rising at one of those limits. At 300 K its coefficient is under 100 μV/K in size, so the carriers' own conduction of heat would leave a poor thermoelectric."]}, "run_times": {"this_property": ["r²SCAN single point, 2 runs (4 atoms): 6 s (108 k-points) and 9 s (392 k-points) on 4 vCPUs (AMD EPYC).", "r²SCAN single point with band energies, 2 runs (4 atoms, 108 k-points): 6 s (bands at 3 k-points) and 9 s (bands at 68 k-points) on 4 vCPUs (AMD EPYC).", "r²SCAN+SOC single point with band energies, 5 runs (4 atoms, 108 k-points): from 12 s (bands at 3 k-points) to 26 s (bands at 66 k-points) on 4 vCPUs (AMD EPYC), summing to 90 s.", "Gaussian-process model of a hybrid's correction to the bands, 3 runs: 1 to 2 s each on 4 vCPUs (AMD EPYC), summing to 4 s.", "HSE06+SOC single point with band energies, 2 runs (4 atoms, 49 k-points, light settings): 62 s (bands at 20 k-points) and 73 s (bands at 28 k-points) on 16 vCPUs (AMD EPYC).", "BoltzTraP2, band interpolation and Boltzmann transport (4 atoms, 10 bands, 117 irreducible k-points): 18 s on 4 vCPUs (AMD EPYC).", "BoltzTraP2, band interpolation and search for valleys (4 atoms, 10 bands, 117 irreducible k-points): 16 s on 4 vCPUs (AMD EPYC).", "Together these used 47 vCPU-minutes."]}}